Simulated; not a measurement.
{"formula": "RbW3Cl9", "space_group": "P-3", "property": "lattice thermal conductivity", "of": {"temperature_K": 300}, "method": {"name": "the phonons' Boltzmann equation by relaxation times, with three-phonon and isotope scattering but none by spins, and wave-like tunnelling between branches, on forces from r²SCAN+U", "program": "The DFT code and phono3py 4.13, with our own scripts for the force constants", "known_error": "In our tests near 300 K, some in PBEsol, crystals that were too anharmonic for this method or had imaginary modes came out at 0.3 to 4 times the measured value."}, "notes": ["An element's sites are numbered in the order in which the structure lists them.", "Wavevectors q are in the reciprocal axes of the conventional cell.", "The values leave out spin–orbit coupling.", "The remaining notes are on the crystal's structure and ground state.", "The gap in r²SCAN+U may be too narrow, but a U on Mo or W can also open a gap in a crystal that is really a metal.", "The magnetic orders were compared without spin–orbit coupling, which is strong on W, and can change which is lowest.", "r²SCAN+U can choose the wrong magnetic order, or give one to a crystal that really has none."], "caution": "Some of these results are doubtful; see the notes after them.", "values": {"conductivity_W_per_m_K": null}, "structure": {"cell": {"a": 9.483, "c": 8.737}, "sites": [["Rb", "2d", "1/3", "2/3", 0.0667], ["W", "6g", 0.0231, 0.2019, 0.6465], ["Cl", "6g", 0.0251, 0.2204, 0.1788], ["Cl", "6g", 0.0446, 0.42, 0.807], ["Cl", "6g", 0.1695, 0.7534, 0.5005]], "relaxed_in": "r²SCAN+U (U = 3 eV on W)", "starting_structure": "a measured one from the Crystallography Open Database"}, "ground_state": {"method": "r²SCAN+U", "program": "dft", "energy_above_hull_meV_per_atom": 142, "magnetic_order": "ferrimagnetic"}, "notes_on_the_results": {"notes": ["The conductivity isn't settled, since the fitted force constants give imaginary phonons, among them a long sound wave of 2i cm⁻¹ at q = (0, 0, 1/12) (in the Brillouin zone of P-3), moving the atoms mostly perpendicular to c, with 57% of its kinetic energy on W and 34% on Cl (11% on Cl1 and 11% on Cl2), which may be the fit's error or a real instability.", "With the imaginary modes simply left out, phono3py gives 0.39 W/(m K) at 300 K, as a mean over directions, with principal values from 0.38 to 0.41. That is by relaxation times and tunnelling, and without four-phonon scattering. It may be far off, and counts as no value. In our test in DFT, five real crystals with modes of up to 110i cm⁻¹ came out at 0.3 to 1.9 times their measured conductivities.", "The forces are those of the ferrimagnetic state that was calculated, at 0 K. Its spins or orbitals then have less symmetry than the crystal, so the fit averages the force constants over their domains, and misses the harmonic forces by 6.7%. Heat that the spins carry is left out, and so is their scattering of phonons. That scattering would lower the lattice's part, above all where the spins are disordered. In our test at 300 K, MnF₂, MnO and MnTe, and NiO and Fe₂O₃ with a U, came out at 0.7 to 1.4 times their measured conductivities, but Cr₂O₃ at 3.4 times.", "A separate calculation of its harmonic spectrum, by frozen waves, found no imaginary mode at its own wavevectors.", "The remaining notes are on the crystal's structure and ground state.", "Its volume ends 8% larger than in the measured structure from which it began, which is beyond the usual error.", "The lowest calculated mixture of competing phases rests on the fitted energy of W, with which that metal's compounds are usually off by 0.1 eV for each of its atoms, and seldom by over 0.3. Alloys and other metal-rich compounds of W are left out in r²SCAN+U, and one of them might lower the mixture.", "Its opposed W moments are equal, as in an antiferromagnet, and it counts as ferrimagnetic only because the cell that was calculated lacks the symmetry that relates their sites in the structure that is given.", "In its magnetic order, a distortion shifts atoms by up to 0.10 Å, which is averaged out in the structure that is given.", "A U works against bonds between atoms of Mo or W, and favours moments in their place: in our tests with r²SCAN, it removed the pairs of MoO₂'s measured structure, and took the real La₂Mo₂O₇ from 9 to 67 meV per atom above the hull. Here such atoms have moments and lie near enough to bond, so those moments, the structure and any gap may be false, and the crystal may seem more stable than it is."]}, "run_times": {"this_property": ["Drawing of randomly displaced supercells: 2 s on 4 vCPUs (AMD EPYC).", "r²SCAN+U single point, 58 runs (spin-polarised): from 16 s (78 atoms, 2 k-points) to 88 s (130 atoms, 4 k-points) on 16 vCPUs, summing to 38 min.", "PBEsol+U single point, 2 runs (26 atoms, spin-polarised): 28 s (3×3×3 k-mesh) and 38 s (64 k-points) on 16 vCPUs (AMD EPYC).", "PBEsol+U relaxation (26 atoms, 3×3×3 k-mesh, spin-polarised, 7 steps): 55 s on 16 vCPUs (AMD EPYC).", "PBEsol+U single point with band energies, 2 runs (26 atoms, 64 k-points, spin-polarised): 96 s (bands at 106 k-points) and 3.0 min (bands at 67 k-points) on 16 vCPUs.", "PBEsol+U DFPT permittivity and Born charges with their ground state (26 atoms, 3×3×3 k-mesh, further k-points of its own for the field's response, spin-polarised): 3.0 min on 16 vCPUs (AMD EPYC).", "phono3py, harmonic phonons, after a fit of force constants to given forces (26 atoms, 175 q-points): 1.7 min on 16 vCPUs (AMD EPYC).", "phono3py, phonon Boltzmann transport by relaxation times with three-phonon scattering, after a fit of force constants to given forces (26 atoms, 175 q-points): 2.5 min on 16 vCPUs (AMD EPYC).", "Together these used 14 vCPU-hours."]}}